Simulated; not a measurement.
{"formula": "Na4Ni7(PO4)6", "space_group": "Cm", "property": "refractive index and optical absorption", "method": {"name": "r²SCAN+U by independent particles, moved to HSE06's gap, without excitons, local fields, phonons or spin–orbit coupling", "program": "dft", "known_error": "We have no test on magnets, and in our tests on 54 other crystals with direct gaps over 1.2 eV, it missed the refractive index measured below the gap by 3% on average."}, "notes": ["In a magnet one shift for all transitions is crude, and those within an ion's own shell, which colour many such crystals, are missing.", "The onsets share the error of HSE06's gap. In our tests on 44 magnetic insulators of 3d metals, HSE06 missed the measured gap, mostly an edge of absorption, by 0.7 eV on average, and was usually too wide.", "The remaining notes are on the crystal's structure and ground state.", "In our tests on oxides of divalent Mn or Ni, the gap in r²SCAN with a U was mostly too narrow, by up to 1.8 eV.", "r²SCAN+U can choose the wrong magnetic order, or give one to a crystal that really has none."], "values": {"refractive_index_at_long_wavelengths": 1.68, "electronic_permittivity": 2.83, "refractive_index_at_589_nm": 1.7, "refractive_index_at_589_nm_by_polarisation": {"along b": 1.69, "perpendicular to the ab plane": 1.69, "along a": 1.73}, "birefringence_at_long_wavelengths": 0.037, "birefringence_at_589_nm": 0.039, "abbe_number": 54, "onset_of_direct_absorption_at_1_per_μm_eV": 5.2, "onset_above_band_gap_eV": 0.44, "onset_of_direct_absorption_at_10_per_μm_eV": 6.02, "direct_absorption_at_589_nm_per_μm": 0, "efficiency_of_an_ideal_solar_cell_0.5_μm_thick_by_direct_absorption_percent": 0.0}, "structure": {"cell": {"a": 10.624, "b": 13.968, "c": 6.443, "beta": 104.84}, "sites": [["Na", "2a", 0, 0, 0], ["Na", "2a", 0.3472, 0, 0.0617], ["Na", "4b", 0.1604, 0.3747, -0.0024], ["Ni", "2a", 0.2733, 0, 0.5393], ["Ni", "4b", 0.1034, 0.188, 0.7202], ["Ni", "4b", 0.2728, 0.3752, 0.5374], ["Ni", "4b", 0.4435, 0.194, 0.357], ["P", "2a", 0.5821, 0, 0.5739], ["P", "2a", 0.9605, 0, 0.4966], ["P", "4b", 0.1799, 0.1887, 0.2587], ["P", "4b", 0.3663, 0.1922, 0.8217], ["O", "2a", 0.0698, 0, 0.3873], ["O", "2a", 0.4744, 0, 0.6875], ["O", "2a", 0.7186, 0, 0.7384], ["O", "2a", 0.8211, 0, 0.3436], ["O", "4b", 0.0815, 0.41, 0.4312], ["O", "4b", 0.0851, 0.2029, 0.4005], ["O", "4b", 0.1048, 0.1696, 0.0294], ["O", "4b", 0.2691, 0.1072, 0.7514], ["O", "4b", 0.2695, 0.2804, 0.2884], ["O", "4b", 0.2732, 0.2813, 0.79], ["O", "4b", 0.2813, 0.1063, 0.3286], ["O", "4b", 0.4438, 0.1698, 0.0492], ["O", "4b", 0.4631, 0.2065, 0.6823], ["O", "4b", 0.463, 0.4116, 0.6464]], "relaxed_in": "r²SCAN+U (U = 2.4 eV on Ni)", "starting_structure": "a measured one from the Crystallography Open Database"}, "ground_state": {"method": "r²SCAN+U", "program": "dft", "energy_above_hull_meV_per_atom": 2, "magnetic_order": "antiferromagnetic"}, "notes_on_the_results": {"notes": ["Every transition is moved up by 1.23 eV, which makes the least direct gap 4.78 eV, as in HSE06. That is also its band gap, to within 0.02 eV.", "The transition across r²SCAN+U's least direct gap is forbidden or nearly so: its Kane energy 2|p|²/m is under 0.01 eV. The first transition at that point whose mean Kane energy is 1 eV or more lies 2.94 eV higher.", "Direct absorption that is under 1 per μm, but can still matter in a thick piece, begins at the least direct gap of 4.78 eV.", "Some polarisation reaches 1 per μm at 4.96 eV, and at 5.30 eV all of them do, a spread of 0.34 eV. The first polarisation lies along b and the last perpendicular to the ab plane, 90° apart. In between, the strongest absorption falls back to 0.86 per μm, at 5.14 eV.", "Up to 12 eV, the mean ε₂, smoothed by 0.1 eV, has a peak of 1.2 at 6.4 eV."]}, "run_times": {"this_property": ["HSE06 single point with band energies (82 atoms, 9 k-points, bands at 1 k-point, spin-polarised): 97 s on 32 vCPUs (AMD EPYC).", "r²SCAN+U single point with independent-particle optics (82 atoms, 48 k-points, 24-point k-mesh for the optics, 619 bands, k·p interpolation between the k-points, spin-polarised): 9.1 min on 16 vCPUs (AMD EPYC).", "r²SCAN+U single point with independent-particle optics (82 atoms, 48 k-points, 1 k-point for the optics, 199 empty bands, spin-polarised): 12 min on 16 vCPUs (AMD EPYC).", "Together these used 6.4 vCPU-hours."]}}